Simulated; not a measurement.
{"formula": "Li2Cu(CH6N3)2(P6O18)·4H2O", "space_group": "P-1", "property": "a calculation that gave no result", "of": {"calculation": "magnetocrystalline anisotropy", "settings": {"functional": "r2SCAN", "self-consistent": false}}, "method": {"name": "magnetocrystalline anisotropy, for the crystal as relaxed in r²SCAN+U+rVV10 (U = 3 eV on Cu)", "program": "dft"}, "notes": ["The remaining notes are on the crystal's structure and ground state.", "In our tests on ten oxides and oxychlorides of divalent Cu, the gap in r²SCAN with a U missed measured ones by 0.4 eV on average, and was from 1.0 too narrow to 0.4 too wide.", "r²SCAN+U+rVV10 can choose the wrong magnetic order, or give one to a crystal that really has none."], "caution": "The crystal's structure or ground state is in some doubt; see the notes after the results.", "structure": {"cell": {"a": 7.352, "b": 9.262, "c": 9.325, "alpha": 85.75, "beta": 72.22, "gamma": 71.16}, "sites": [["Li", "2i", 0.3203, 0.4438, 0.3541], ["Cu", "1a", 0, 0, 0], ["C", "2i", 0.2558, 1.004, 0.4563], ["P", "2i", 0.0732, 0.4852, 0.7124], ["P", "2i", 0.1755, 0.7067, 0.1584], ["P", "2i", 0.2332, 0.676, 0.8442], ["O", "2i", 0.027, 0.3376, 0.7992], ["O", "2i", 0.0458, 0.8103, 0.8782], ["O", "2i", 0.1165, 0.8768, 0.1461], ["O", "2i", 0.1219, 0.3916, 0.2768], ["O", "2i", 0.1792, 0.5258, 0.8236], ["O", "2i", 0.2217, 0.4317, 0.5637], ["O", "2i", 0.2979, 0.6269, 0.9954], ["O", "2i", 0.2992, 0.6393, 0.2607], ["O", "2i", 0.3151, 0.0121, 0.8672], ["O", "2i", 0.3851, 0.2281, 0.0095], ["O", "2i", 0.4127, 0.6851, 0.721], ["N", "2i", 0.2074, 0.0665, 0.3342], ["N", "2i", 0.2629, 0.0918, 0.56], ["N", "2i", 0.2989, 0.8543, 0.474], ["H", "2i", 0.1555, 0.1816, 0.3279], ["H", "2i", 0.1783, 0.0038, 0.2644], ["H", "2i", 0.2425, 0.2045, 0.5438], ["H", "2i", 0.2933, 0.0483, 0.6566], ["H", "2i", 0.2984, 0.7855, 0.3944], ["H", "2i", 0.2785, 0.2858, 0.0958], ["H", "2i", 0.3273, 0.0975, 0.9164], ["H", "2i", 0.3464, 0.8042, 0.5626], ["H", "2i", 0.4183, 0.9239, 0.888], ["H", "2i", 0.4202, 0.3048, 0.9406]], "relaxed_in": "r²SCAN+U+rVV10 (U = 3 eV on Cu)", "starting_structure": "a measured one from the Crystallography Open Database"}, "ground_state": {"method": "r²SCAN+U+rVV10", "program": "dft", "energy_above_hull_meV_per_atom": 35, "magnetic_order": "ferromagnetic", "kind_of_order_is_decided_in_this_method": false}, "notes_on_the_results": {"notes": ["The anisotropy is not settled, since second variation couldn't be solved, and self-consistent runs alone aren't made for an order of so low a symmetry. The finest k-mesh has 18 points, with a smearing of 0.05 eV.", "The remaining notes are on the crystal's structure and ground state.", "The lowest calculated mixture of competing phases rests on the fitted energy of Cu, with which that metal's compounds are usually off by 0.1 eV for each of its atoms, and seldom by over 0.3. Alloys and other metal-rich compounds of Cu are left out in r²SCAN+U+rVV10, and one of them might lower the mixture.", "The magnetic order is undecided, since the lowest states are too close to rank with confidence. The spins lie 7.4 Å or more apart and hardly couple, so they would be paramagnetic at all but the lowest temperatures."]}, "run_times": {"this_calculation": ["r²SCAN single point with force-theorem magnetic anisotropy, stopped by an error (59 atoms, 18 k-points, spin-polarised): 2.1 min on 16 vCPUs (AMD EPYC).", "r²SCAN single point (59 atoms, 18 k-points, spin-polarised): 44 s on 16 vCPUs (AMD EPYC).", "pymatgen, Ewald sums of magnetic dipoles: 2 s on 4 vCPUs (AMD EPYC).", "Together these used 45 vCPU-minutes."]}}